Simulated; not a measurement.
{"formula": "Y2RuF2", "space_group": "I4/mmm", "property": "plasma frequency and Fermi velocity", "method": {"name": "r²SCAN", "program": "The DFT code and BoltzTraP2 26.3.1", "known_error": "In our tests on 28 metals, its plasma frequencies missed the measured ones by 13% in the median and were mostly too high, most of all in the magnets Fe and FeSn, at 1.7 and 2.6 times the measured."}, "notes": ["BoltzTraP2 interpolated the bands from 638 irreducible k-points. The sums over the Fermi surface are at 300 K, without spin–orbit coupling. The plasma frequency is Drude's, unscreened. All electrons are taken to have one mean free path λ, which isn't calculated. Correlations that make electrons heavier are left out."], "values": {"plasma_frequency_eV": 2.63, "rms_fermi_velocity_1e5_m_per_s": 4.59, "resistivity_times_mean_free_path_1e-16_ohm_m2": 34.1, "lowest_plasma_frequency_eV": 0.8, "highest_plasma_frequency_eV": 3.17, "resistivity_times_mean_free_path_along_best_axis_1e-16_ohm_m2": 23.6, "resistivity_times_mean_free_path_along_worst_axis_1e-16_ohm_m2": 328}, "structure": {"cell": {"a": 3.528, "c": 13.054}, "sites": [["Y", "4e", 0, 0, 0.3726], ["Ru", "2a", 0, 0, 0], ["F", "4d", 0, 0.5, 0.25]], "relaxed_in": "r²SCAN", "starting_structure": "a calculated one from the Alexandria database"}, "ground_state": {"method": "r²SCAN", "program": "dft", "energy_above_hull_meV_per_atom": 70, "magnetic_order": "none"}, "notes_on_the_results": {"notes": ["The plasma frequency is 3.17 eV in the ab plane and 0.80 along c, with a root mean square of 2.63. On their own k-mesh, these sums have 0.20 states per eV and atom at the Fermi level.", "The resistivity times λ is 23.6 × 10⁻¹⁶ Ω m² in the ab plane and 328 along c, with a harmonic mean of 34.1."]}, "run_times": {"this_property": ["r²SCAN single point with band energies, 4 runs (5 atoms, 512 k-points): from 9 s (bands at 108 k-points) to 17 s (bands at 320 k-points) on 4 vCPUs (AMD EPYC), summing to 49 s.", "r²SCAN single point with band energies (5 atoms, 512 k-points, bands at 638 k-points): 6 s on 16 vCPUs (AMD EPYC).", "BoltzTraP2, band interpolation and Boltzmann transport, 3 runs (5 atoms, 3 bands): from 5 s (244 irreducible k-points) to 8 s (638 irreducible k-points) on 4 vCPUs (AMD EPYC), summing to 19 s.", "Together these used 6.1 vCPU-minutes."]}}